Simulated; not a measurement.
{"material": "amorphous Si₉₅Al₅ oxynitride with 37% N", "nominal_atomic_percent": {"Al": 1.88, "N": 23.12, "O": 39.38, "Si": 35.63}, "how_its_cells_were_made": "The learned potential PET-MAD-S 1.6 cooled 6 melts of about 104 atoms (starting temperature 3800 to 4400 K) at 84 to 96 K/ps, with its pressure corrected to DFT's, to 45% of their starting temperature, and then to 300 K in a few ps. VASP, in r²SCAN+rVV10 without spin, then relaxed each glass's atoms and volume at 0 K. Springs kept the hot anions from pairing. So fast a quench leaves more disorder than a real glass has, and the composition may really crystallise or unmix.", "cell": "Number 4 of 6. One cell's values scatter about the glass's.", "atoms_in_the_cell": {"Al": 2, "N": 24, "O": 41, "Si": 37}, "structure": {"method": "A learned potential's quench, last relaxed in r²SCAN+rVV10 by our DFT code.", "cubic_cell_side_angstrom": 11.291, "positions_angstrom": {"Al": [[5.09, 5.28, 8.63], [8.37, 4.31, 0.09]], "N": [[8.62, 6.96, 4.63], [5.62, 2.77, 2.52], [0.18, 4.06, 3.6], [6.9, 4.74, 1.12], [4.86, 3.1, 5.66], [3.92, 1.49, 8.04], [6.17, 5.06, 3.93], [1.58, 9.25, 5.5], [4.48, 8.74, 5.6], [5.2, 9.17, 2.26], [9.89, 4.05, 1.21], [9.0, 7.63, 7.67], [4.88, 7.11, 8.15], [11.05, 7.27, 5.99], [8.44, 4.15, 3.52], [8.76, 0.65, 5.9], [3.23, 10.46, 1.13], [6.96, 8.33, 6.6], [7.66, 5.45, 6.27], [2.5, 6.93, 6.84], [6.57, 3.99, 8.32], [3.61, 4.32, 7.88], [3.37, 4.18, 3.59], [4.96, 8.91, 10.84]], "O": [[4.01, 0.12, 10.05], [3.06, 10.32, 3.76], [8.91, 5.54, 10.21], [3.46, 11.07, 6.24], [1.87, 8.15, 1.79], [1.43, 3.83, 0.93], [0.37, 6.13, 1.15], [4.59, 9.78, 8.28], [5.65, 0.32, 0.67], [7.02, 7.84, 1.56], [9.43, 4.25, 8.03], [0.17, 8.78, 8.34], [5.42, 5.49, 10.27], [7.62, 1.28, 2.14], [4.16, 4.21, 0.92], [6.88, 8.55, 9.28], [9.65, 0.39, 0.69], [8.3, 10.35, 8.04], [1.83, 4.55, 5.68], [5.14, 0.3, 3.11], [7.23, 1.41, 8.18], [11.23, 10.86, 9.96], [5.48, 2.35, 10.08], [6.31, 10.88, 6.36], [10.88, 7.66, 3.18], [3.05, 2.06, 1.77], [11.25, 4.41, 10.23], [4.76, 6.61, 1.16], [8.03, 2.87, 10.38], [8.05, 10.04, 2.06], [2.81, 2.42, 10.44], [9.75, 0.26, 3.35], [6.9, 9.38, 4.22], [2.07, 10.64, 8.39], [11.08, 6.23, 8.54], [9.75, 9.41, 4.88], [4.29, 5.8, 5.75], [0.77, 1.39, 0.41], [0.46, 10.22, 1.18], [1.78, 9.1, 10.52], [1.69, 6.27, 3.61]], "Si": [[2.85, 5.25, 6.69], [4.17, 2.88, 7.09], [7.66, 0.25, 7.1], [5.44, 8.04, 1.0], [4.2, 7.39, 6.61], [10.03, 4.03, 2.87], [10.15, 5.13, 9.28], [5.36, 5.23, 0.52], [8.79, 0.17, 2.02], [0.88, 7.03, 2.4], [4.11, 10.42, 2.6], [7.92, 4.5, 7.59], [6.87, 9.09, 2.62], [9.39, 10.97, 4.81], [1.86, 9.46, 0.84], [8.08, 7.13, 6.28], [2.01, 2.38, 0.55], [6.1, 9.42, 5.65], [4.05, 1.71, 9.72], [4.74, 4.46, 4.7], [5.24, 8.52, 9.14], [1.7, 4.64, 4.02], [6.82, 4.05, 2.65], [3.99, 3.31, 2.25], [1.37, 7.74, 5.91], [3.09, 9.83, 5.28], [10.67, 7.53, 7.68], [3.57, 11.04, 7.86], [7.82, 8.82, 8.02], [6.9, 2.58, 9.3], [10.11, 7.83, 4.59], [4.54, 10.54, 0.02], [7.78, 5.38, 4.53], [11.15, 0.08, 0.21], [0.08, 4.62, 0.56], [1.0, 9.83, 9.28], [6.0, 1.18, 2.06]]}}, "density": {"method": "The volume that VASP's r²SCAN+rVV10 gave after the learned potential's quench.", "known_error": "It was 4% from the measured density (root mean square) in 45 oxide glasses and dense films.", "g_per_cm3": 2.41}, "thermal_conductivity": {"method": "Calculated by the harmonic theory of Allen and Feldman, in r²SCAN+rVV10 without spin, by our plane-wave PAW DFT code. That relaxed the cell's atoms again at its volume, to 0.003 eV/Å, and found its force constants by perturbation theory, at 500 eV and Γ. They were interpolated to 4×4×4 wavevectors, with the long-ranged forces of the Born charges. A mode's diffusivity sums its couplings to the others by the heat flux, and we gave that sum's delta function a Gaussian's standard deviation of 1.5 meV, which is four spacings of the lower half of the modes. The modes have Bose–Einstein statistics, and the structure is frozen at every temperature. Anharmonicity, the long free paths of sound waves, any electrons' heat and a film's interfaces are left out.", "known_error": "It usually reads low, and it failed its check on films. For about 55 bulk oxide glasses at room temperature, it gave a median 0.8 of the measured value, and 0.65 to 1.1 for eight in ten. About a quarter of those were measured as diffusivities, which we multiplied by our own heat capacities. For 19 oxide and nitride films the median was 0.8 too, but that range was 0.5 to 1.6, and it predicted the changes between one laboratory's films no better than assuming none. In–Zn and In–Ga–Zn oxides read 0.45 to 0.75, and no oxide of Hf or Zr could be checked. Other temperatures are nearly unchecked, and the cold values can be much lower still, as Si₃N₄'s was at 100 K.", "at_300_k_w_per_m_k": 0.97, "along_x_y_and_z_at_300_k_w_per_m_k": [0.941, 0.898, 1.07], "by_temperature_w_per_m_k": {"100 K": 0.425, "150 K": 0.629, "200 K": 0.778, "250 K": 0.887, "300 K": 0.97, "400 K": 1.08, "500 K": 1.15, "600 K": 1.2}}, "dielectric_response": {"method": "Perturbation theory in r²SCAN+rVV10 by our DFT code, on a shifted 2×2×2 mesh, with the ions' part from the harmonic modes at Γ. One soft mode can dominate that part in a cell.", "known_error": "These weren't themselves checked against measurements. In 356 oxide cells both constants were a median 2% above those of a method in VASP, whose static constant erred by about 25% against measured oxides. That one was 1.6 to 1.8 times too high for five of nine films with much La or Zr, and only 0.4 to 0.6 of the four highest measured constants, those of Nb₂O₅, SrTa₂O₆, LaLuO₃ and a bismuth borate.", "electronic_dielectric_constant": 2.71, "static_dielectric_constant": 5.19, "mean_born_charges_e": {"Al": 2.63, "N": -2.04, "O": -1.75, "Si": 3.12}}, "run_times": ["r²SCAN+rVV10 relaxation, perturbation theory with a field and Allen–Feldman sums in our DFT code (104 atoms): 488 s on 16 vCPUs (AMD EPYC)."]}